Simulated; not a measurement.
{"formula": "Nb4Zn", "space_group": "Fmmm", "property": "electric field gradients and quadrupole couplings", "method": {"name": "r²SCAN", "program": "dft", "known_error": "In our tests on 74 crystals, 83 quadrupole couplings of various elements lay typically 10% from the measured ones, and within 25% four times in five, though small ones can be far off."}, "notes": ["The gradients are for atoms at rest. Vzz is the tensor's principal value of largest size. A coupling is the size of eQVzz/h, for the isotope's tabulated quadrupole moment Q (Stone, IAEA, INDC(NDS)-0833, 2021). A site's number counts its element's sites in the structure's order."], "caution": "Some of these results are doubtful; see the notes after them.", "values": {"sites": {"Nb1": {"Vzz_1e21_V_per_m2": -3.68, "asymmetry": 0.62, "Vzz_axis": "along c", "isotope": "93Nb", "quadrupole_coupling_size_MHz": 28.5, "highest_NQR_line_MHz": 4.59}, "Nb2": {"Vzz_1e21_V_per_m2": -4.19, "asymmetry": 0.71, "Vzz_axis": "along a", "isotope": "93Nb", "quadrupole_coupling_size_MHz": 32.4, "highest_NQR_line_MHz": 5.17}, "Zn": {"Vzz_1e21_V_per_m2": -5.96, "asymmetry": 0.41, "isotope": "67Zn", "quadrupole_coupling_size_MHz": 17.6, "highest_NQR_line_MHz": 5.11}}}, "structure": {"cell": {"a": 3.403, "b": 4.366, "c": 23.286}, "sites": [["Nb", "8i", 0, 0, 0.1983], ["Nb", "8i", 0, 0, 0.4047], ["Zn", "4a", 0, 0, 0]], "relaxed_in": "r²SCAN", "starting_structure": "a calculated one, made by putting other elements into a structure from the Materials Project or the Crystallography Open Database and relaxing it with the learned potential PET-OMat"}, "ground_state": {"method": "r²SCAN", "program": "dft", "energy_above_hull_meV_per_atom": 48, "magnetic_order": "none"}, "notes_on_the_results": {"notes": ["By Löwdin's projections, Nb1's d orbitals hold 4.36 electrons, and dxy + dx²−y² − (dxz + dyz)/2 − dz² is +0.12, with z along the axis of Vzz; Nb2's d orbitals hold 4.51 electrons, and dxy + dx²−y² − (dxz + dyz)/2 − dz² is −0.01, with z along the axis of Vzz. These counts move charge from anions to cations, so they compare only between sites with like neighbours, and to about 0.03 electron. A positive imbalance makes Vzz more positive, but uneven p orbitals, which aren't counted, often outweigh it.", "At Zn, a coarser mesh of k-points may change the gradient by up to a quarter, or by 0.04 × 10²¹ V/m² where it is small."]}, "run_times": {"this_property": ["r²SCAN single point with electric field gradients (5 atoms, 4,608 k-points): 16 s on 16 vCPUs (AMD EPYC).", "r²SCAN single point with electric field gradients (5 atoms, 2,240 k-points): 31 s on 4 vCPUs (AMD EPYC).", "r²SCAN single point (5 atoms, 1,152 k-points): 18 s on 4 vCPUs (AMD EPYC).", "Together these used 7.5 vCPU-minutes."]}}